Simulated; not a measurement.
{"material": "amorphous In₅₀Sn₅₀ oxide", "family": "amorphous oxide semiconductors", "design": {"base": "In", "second": "Sn", "second_percent": 50, "third": null, "third_percent": 0, "fourth": null, "fourth_percent": 0}, "nominal_atomic_percent": {"In": 18.18, "O": 63.64, "Sn": 18.18}, "method": "One cell of this glass, which learned potentials quenched from the melt and DFT then relaxed. One cell's values scatter about the glass's. Springs kept the hot anions from pairing. So fast a quench leaves more disorder than a real glass has, and the composition may really crystallise or unmix. VASP then calculated the cells in r²SCAN+rVV10 at one k-point, without spin. A learned potential proposes how the ions follow a strain or a field, and directions in which it slides are pinned. That can leave one cell's modulus a fifth too high. The moduli are Voigt's averages, an upper bound. Neighbours are counted within 1.32 times the cation's usual distance to its three nearest anions, and their means are over the cations. The mean bond length averages each kind of bond's median. The formation energy is from the elements' crystals and molecules, with no correction. The electrons' responses are plain r²SCAN's. The spectrum is of independent electrons on a finer mesh, with the empty bands raised by HSE06's shift. Tauc's line is fitted where α is 30,000 to 200,000 per cm, and no gap is given where it ends well below the cells' lowest transitions. The index is at 633 nm, from ε∞ in a finite field, with that spectrum's dispersion.", "check_against_measurements": {"summary": "Against measurements on dense films and bulk glasses of oxides and oxynitrides, this method's mean error, and its root-mean-square error in a change, were: density 1% low and 5% (45 cases); Young's modulus 18% low and 21% (29 cases); index 1% high and 3% (34 cases); dielectric constant κ 3% low and 37% (76 cases); Tauc gap 13% low and 23% (31 cases, and 1 with no value). Over amorphous materials of all sorts, they were 1% high and 2% for 50 bond lengths, and 1% high and 13% for 53 coordination numbers. No formation energy or thermal conductivity was compared.", "properties": {"density": {"bar": "met", "least_change_taken_as_resolved": "12%"}, "Young's modulus": {"bar": "missed, with an error in a change of 21% (23% among films), against a bar of 11% and 64% for predicting no change", "least_change_taken_as_resolved": "26%"}, "refractive index": {"bar": "missed, with an error in a change of 4.1% among films, against a bar of 3.5% and 19% for predicting no change", "least_change_taken_as_resolved": "7%"}, "dielectric constant κ": {"bar": "missed, with an error in a change of 37% (45% among films), against a bar of 15% and 90% for predicting no change", "least_change_taken_as_resolved": "57%"}, "mean bond length": {"bar": "missed, with an error in a change of 2.7% among films, against a bar of 2% and 22% for predicting no change", "least_change_taken_as_resolved": "4%"}, "mean coordination number": {"bar": "missed, with an error in a change of 13% (15% among films), against a bar of 10% and 69% for predicting no change", "least_change_taken_as_resolved": "17%"}}}, "atoms_in_the_cell": {"In": 18, "O": 63, "Sn": 18}, "density_g_per_cm3": 6.851, "youngs_modulus_gpa": 100.28, "mean_coordination": 5.722, "mean_bond_length_angstrom": 2.113, "formation_energy_ev_per_atom": -1.767, "static_dielectric_constant": 17.34, "bulk_modulus_gpa": 94.803, "shear_modulus_gpa": 37.879, "hse06_gap_between_levels_at_gamma_ev": 2.061, "failures": [], "structure_from_the_learned_potential": {"cubic_cell_side_angstrom": 10.838, "positions_angstrom": {"In": [[10.141, 6.011, 1.905], [5.664, 3.343, 10.035], [3.548, 8.202, 6.76], [1.539, 8.004, 3.999], [4.875, 7.869, 9.762], [7.969, 5.429, 4.874], [0.063, 1.937, 8.357], [4.141, 10.242, 4.183], [7.937, 0.642, 6.409], [6.198, 6.099, 7.462], [2.283, 10.396, 8.826], [6.431, 8.462, 1.767], [4.473, 5.927, 4.049], [0.819, 4.886, 6.353], [5.256, 0.465, 8.375], [8.0, 0.984, 10.473], [9.172, 10.644, 3.296], [4.226, 0.627, 0.98]], "O": [[2.448, 9.521, 5.464], [0.856, 0.269, 7.448], [7.03, 8.0, 10.062], [9.177, 9.811, 6.959], [2.618, 9.614, 2.795], [10.782, 10.589, 1.804], [1.036, 3.685, 4.492], [2.756, 1.164, 4.851], [4.212, 9.544, 8.643], [7.302, 10.813, 8.577], [2.993, 7.068, 10.528], [5.564, 8.477, 3.601], [4.425, 6.784, 8.079], [0.485, 6.809, 5.522], [3.336, 4.473, 2.766], [4.657, 9.115, 0.679], [4.804, 6.328, 1.83], [6.883, 4.234, 6.478], [3.138, 7.053, 5.05], [1.828, 8.477, 8.035], [5.394, 0.294, 2.641], [3.367, 1.428, 8.64], [7.642, 6.644, 1.602], [1.595, 5.5, 8.371], [7.962, 5.648, 8.454], [9.518, 4.588, 6.15], [3.659, 4.106, 10.529], [6.049, 3.143, 1.413], [6.202, 5.339, 10.523], [1.534, 3.102, 7.275], [10.763, 9.446, 4.74], [2.408, 10.724, 0.126], [9.19, 9.924, 10.152], [10.199, 3.95, 8.875], [8.139, 2.343, 4.264], [8.321, 9.263, 1.94], [9.839, 7.078, 10.695], [6.015, 1.46, 6.726], [8.477, 7.508, 4.996], [7.542, 2.821, 9.308], [8.066, 1.137, 1.792], [8.907, 4.645, 0.605], [7.036, 8.128, 7.322], [3.673, 4.183, 5.407], [10.062, 1.61, 10.392], [9.226, 2.026, 7.12], [0.894, 5.164, 0.655], [4.698, 3.751, 8.065], [6.009, 6.584, 5.454], [5.083, 2.365, 4.221], [10.52, 1.14, 4.404], [6.377, 4.772, 3.672], [1.415, 2.585, 10.187], [0.97, 8.667, 10.672], [10.656, 7.875, 2.486], [2.271, 6.993, 2.232], [2.709, 1.774, 2.05], [7.592, 10.35, 4.698], [9.974, 7.645, 8.148], [5.63, 1.19, 10.405], [9.379, 4.841, 3.401], [5.077, 9.598, 5.978], [10.804, 2.748, 1.898]], "Sn": [[10.514, 3.632, 10.829], [5.207, 3.142, 6.121], [6.623, 1.928, 2.961], [0.901, 7.169, 9.231], [2.634, 8.621, 1.084], [8.043, 6.199, 10.374], [1.11, 0.157, 5.458], [6.362, 5.082, 1.735], [10.064, 3.026, 3.845], [1.037, 1.217, 1.021], [8.282, 9.016, 8.618], [2.773, 3.489, 8.792], [10.006, 8.153, 6.145], [10.012, 8.942, 0.858], [2.948, 5.459, 1.064], [6.688, 8.548, 5.298], [2.898, 2.909, 3.879], [8.504, 3.797, 7.774]]}}, "structure_relaxed_by_dft": {"cubic_cell_side_angstrom": 10.81, "positions_angstrom": {"In": [[10.104, 6.002, 1.902], [5.648, 3.327, 9.999], [3.529, 8.175, 6.755], [1.53, 7.984, 3.992], [4.864, 7.824, 9.748], [7.949, 5.416, 4.86], [0.065, 1.924, 8.349], [4.133, 10.233, 4.182], [7.915, 0.657, 6.36], [6.161, 6.057, 7.449], [2.266, 10.349, 8.82], [6.412, 8.449, 1.769], [4.464, 5.954, 4.014], [0.871, 4.881, 6.327], [5.238, 0.436, 8.332], [7.971, 0.984, 10.441], [9.147, 10.637, 3.284], [4.231, 0.617, 0.969]], "O": [[2.444, 9.499, 5.464], [0.852, 0.256, 7.443], [7.015, 7.986, 10.039], [9.144, 9.791, 6.927], [2.608, 9.601, 2.799], [10.762, 10.569, 1.814], [1.054, 3.698, 4.464], [2.74, 1.169, 4.838], [4.189, 9.493, 8.629], [7.28, 10.786, 8.546], [2.971, 7.046, 10.493], [5.528, 8.434, 3.602], [4.393, 6.746, 8.066], [0.471, 6.779, 5.493], [3.373, 4.464, 2.741], [4.645, 9.099, 0.678], [4.812, 6.338, 1.789], [6.876, 4.213, 6.447], [3.109, 7.02, 5.054], [1.792, 8.441, 8.005], [5.396, 0.28, 2.633], [3.359, 1.412, 8.623], [7.641, 6.636, 1.596], [1.599, 5.475, 8.353], [7.953, 5.63, 8.411], [9.529, 4.515, 6.084], [3.654, 4.095, 10.498], [6.031, 3.138, 1.401], [6.184, 5.336, 10.47], [1.531, 3.074, 7.245], [10.731, 9.426, 4.724], [2.4, 10.702, 0.138], [9.169, 9.902, 10.119], [10.176, 3.949, 8.865], [8.104, 2.329, 4.28], [8.298, 9.254, 1.926], [9.826, 7.056, 10.66], [5.989, 1.456, 6.695], [8.451, 7.485, 4.987], [7.527, 2.818, 9.272], [8.052, 1.157, 1.785], [8.858, 4.625, 0.599], [6.998, 8.095, 7.316], [3.649, 4.183, 5.398], [10.03, 1.597, 10.374], [9.21, 2.006, 7.11], [0.888, 5.148, 0.661], [4.685, 3.749, 8.035], [5.981, 6.565, 5.446], [5.055, 2.359, 4.2], [10.485, 1.153, 4.425], [6.359, 4.76, 3.653], [1.416, 2.582, 10.18], [0.972, 8.656, 10.647], [10.639, 7.862, 2.476], [2.288, 6.975, 2.24], [2.723, 1.78, 2.053], [7.562, 10.315, 4.667], [9.933, 7.611, 8.124], [5.628, 1.174, 10.367], [9.326, 4.825, 3.372], [5.067, 9.589, 5.984], [10.767, 2.743, 1.925]], "Sn": [[10.471, 3.611, 0.01], [5.188, 3.141, 6.097], [6.603, 1.929, 2.951], [0.885, 7.137, 9.218], [2.631, 8.604, 1.087], [8.03, 6.185, 10.327], [1.106, 0.159, 5.458], [6.359, 5.076, 1.717], [10.034, 3.044, 3.893], [1.047, 1.226, 1.045], [8.254, 9.0, 8.588], [2.763, 3.469, 8.768], [9.982, 8.134, 6.129], [9.99, 8.93, 0.857], [2.937, 5.443, 1.052], [6.664, 8.526, 5.296], [2.903, 2.913, 3.861], [8.5, 3.782, 7.741]]}}, "run_times": ["melt and quench on the learned potential PET-MAD-S 1.6 (99 atoms): 2,568 s on 16 vCPUs (Intel Xeon).", "r²SCAN+rVV10 relaxation in VASP, 6 runs (99 atoms): 443 to 824 s each on 16 vCPUs (AMD EPYC, Intel Xeon).", "r²SCAN response to a field in VASP, 4 runs (99 atoms): 1,571 to 3,548 s each on 16 vCPUs (AMD EPYC, Intel Xeon).", "r²SCAN+rVV10 force constants in VASP, 4 runs (99 atoms): 735 to 1,590 s each on 16 vCPUs (AMD EPYC, Intel Xeon).", "r²SCAN+rVV10 elastic constants in VASP, 6 runs (99 atoms): 1,130 to 2,196 s each on 16 vCPUs (AMD EPYC, Intel Xeon).", "HSE06 levels in VASP, 4 runs (99 atoms): 212 to 266 s each on 16 vCPUs (AMD EPYC, Intel Xeon).", "r²SCAN optical spectrum in VASP, 4 runs (99 atoms): 1,268 to 2,142 s each on 16 vCPUs (AMD EPYC, Intel Xeon).", "melt and quench on the learned potential PET-MAD-S 1.6 (with VASP's single points, to correct its pressure), 5 runs (99 atoms): 3,152 to 8,087 s each on 16 vCPUs (AMD EPYC)."]}